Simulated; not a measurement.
{"formula": "Ca5Si2P", "space_group": "I4/mcm", "property": "magnetic ground state among collinear orders", "method": {"name": "r²SCAN", "program": "dft", "known_error": "On insulators without a U in our tests, it told rightly whether a magnet has a net moment or is an antiferromagnet in 124 of 135, missed measured ordered moments by 0.4 μB on average, and gave an order to 9 of 22 that really have none. Its competing phases and elements may have used any of our builds. Put on one zero, their energies agreed within 0.13 meV per atom in nine of ten, but about one magnetic run in fifty ended in another state."}, "notes": ["The moments are spins alone, and a site's is that within a sphere whose radius is about 0.4 of its atom's shortest bond.", "A label such as Ca2 counts that element's sites, in the structure's order."], "caution": "Some of these results are doubtful; see the notes after them.", "structure": {"cell": {"a": 7.593, "c": 14.27}, "sites": [["Ca", "4c", 0, 0, 0], ["Ca", "16l", 0.1743, 0.6743, 0.1449], ["Si", "8h", 0.3859, 0.8859, 0], ["P", "4a", 0, 0, 0.25]], "relaxed_in": "r²SCAN", "starting_structure": "a calculated one from the Alexandria database"}, "values": {"magnetic_order": "antiferromagnetic", "kind_of_order_is_decided_in_this_method": true, "net_moment_μB_per_formula_unit": 0.0, "site_moments_μB": {"Ca2": [0.05, -0.05], "P": [0.04, -0.04]}, "list_of_orders": [{"order": "the ground state's order (spins opposed in none of the Ca2–Ca2 pairs at 3.42 Å and all at 4.14 Å)", "energy_meV_per_magnetic_atom": -5.6}, {"order": "spins opposed in half of the Ca2–Ca2 pairs at 3.42 Å and half at 4.14 Å", "energy_meV_per_magnetic_atom": -5.1}, {"order": "spins opposed in all of the Ca2–Ca2 pairs at 3.42 Å and all at 4.14 Å", "energy_meV_per_magnetic_atom": -4.0}, {"order": "parallel spins", "energy_meV_per_magnetic_atom": 0}]}, "ground_state": {"method": "r²SCAN", "program": "dft", "energy_above_hull_meV_per_atom": 30}, "notes_on_the_results": {"notes": ["By their coarse meshes of k-points, the list's energies can be several meV off.", "Spins are parallel out to 4.00 Å, and opposed in all of the Ca2–Ca2 pairs at 4.13 Å and in none of the P–P pairs at 5.37 Å. Each spin is spread over several atoms or lies between them. The spin density's absolute value adds up to 0.92 μB per formula unit, and the moments within atomic spheres, without their signs, to 0.24. The state that counts as parallel spins has a net moment of 0.97 μB per formula unit.", "This is the lowest state found from 14 collinear starts. The list's distances and energies, per magnetic atom, are from rougher runs with fewer k-points, on the structure relaxed from parallel spins. With the two compared states relaxed and with the full k-points, this state lies 5.7 meV per magnetic atom below parallel spins. Most of the moment lies outside the spheres of the atoms that count as magnetic, so these energies aren't couplings between those atoms' spins. The list leaves out the starts that lost their opposed spins, or that were compared only on other k-points. In the list, the state at 0 is a metal. The atoms that count as magnetic here are 4/5 of the Ca and all of the P.", "In r²SCAN, a gap as narrow as this crystal's is often half the real one, or less."]}}